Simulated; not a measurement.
{"material": "an amorphous solid of 25.0% Ag, 25.0% Sb, 50.0% Te by atoms", "nominal_atomic_percent": {"Ag": 25.0, "Sb": 25.0, "Te": 50.0}, "how_its_cells_were_made": "The learned potential PET-MAD-S 1.6 cooled 6 melts of about 100 atoms (starting temperature 1000 to 1200 K) at 7.8 to 9.1 K/ps, under 1 GPa and with its pressure corrected to DFT's, to 45% of their starting temperature, and then to 300 K in a few ps. VASP, in r²SCAN+rVV10 without spin, then relaxed each glass's atoms and volume at 0 K. The melts were cooled under a load, which was chosen to bring six trial glasses near their measured densities. So fast a quench leaves more disorder than a real glass has, and the composition may really crystallise or unmix.", "cell": "Number 3 of 6. One cell's values scatter about the glass's.", "atoms_in_the_cell": {"Ag": 25, "Sb": 25, "Te": 50}, "structure": {"method": "A learned potential's quench, last relaxed in r²SCAN+rVV10 by our DFT code.", "cubic_cell_side_angstrom": 14.513, "positions_angstrom": {"Ag": [[12.64, 0.54, 5.25], [1.02, 0.92, 8.63], [6.4, 5.78, 14.51], [3.75, 14.46, 9.21], [5.57, 2.27, 8.9], [14.46, 6.32, 9.12], [8.04, 0.53, 4.07], [7.17, 3.58, 12.43], [7.49, 1.8, 6.79], [9.26, 10.31, 12.88], [5.52, 7.73, 12.45], [4.93, 9.46, 7.68], [9.99, 7.41, 13.23], [13.75, 4.09, 12.27], [7.55, 8.47, 14.28], [11.0, 9.63, 8.91], [4.54, 4.64, 7.47], [1.14, 6.59, 11.64], [2.8, 3.35, 1.28], [4.74, 9.82, 3.43], [6.23, 7.49, 2.31], [2.78, 10.72, 13.5], [1.27, 3.86, 8.28], [5.27, 11.82, 12.2], [8.76, 1.36, 13.02]], "Sb": [[2.28, 8.36, 6.96], [1.0, 8.98, 1.79], [11.88, 13.44, 13.14], [13.53, 8.9, 12.82], [3.6, 13.42, 13.81], [12.78, 13.84, 10.44], [12.27, 11.82, 2.56], [1.32, 6.86, 4.68], [7.66, 5.17, 4.37], [14.08, 2.98, 4.67], [11.49, 3.44, 8.05], [7.3, 12.32, 8.08], [2.53, 13.27, 5.75], [7.6, 10.92, 3.67], [9.88, 12.72, 4.05], [11.34, 5.76, 2.55], [7.8, 7.49, 9.13], [0.76, 11.04, 9.35], [7.93, 9.58, 6.26], [3.0, 2.18, 11.16], [10.8, 1.7, 1.51], [4.57, 13.81, 2.0], [10.0, 13.38, 8.56], [13.67, 11.03, 5.01], [0.9, 14.51, 14.17]], "Te": [[8.11, 3.58, 0.52], [0.29, 11.16, 0.15], [1.81, 14.34, 2.52], [5.58, 8.06, 5.39], [12.7, 6.4, 11.26], [8.33, 10.0, 10.27], [4.86, 4.34, 11.08], [2.35, 2.69, 3.96], [6.93, 11.32, 14.38], [13.1, 8.74, 3.31], [2.23, 9.38, 11.14], [6.15, 2.63, 4.09], [10.48, 7.07, 8.11], [0.18, 6.9, 0.01], [10.55, 4.93, 14.42], [7.31, 4.53, 7.09], [2.1, 10.77, 4.39], [14.39, 13.6, 6.81], [13.77, 4.32, 2.23], [10.84, 11.35, 6.71], [11.62, 1.74, 13.3], [12.97, 0.14, 2.53], [11.3, 9.4, 14.43], [5.23, 9.62, 10.48], [3.45, 11.88, 8.01], [7.9, 6.41, 11.87], [9.21, 13.13, 12.26], [1.3, 2.81, 13.6], [3.53, 5.97, 13.07], [13.57, 2.59, 9.74], [3.99, 5.89, 1.59], [5.31, 2.04, 1.39], [3.64, 5.21, 4.79], [6.16, 13.68, 10.31], [8.01, 1.75, 10.17], [10.34, 1.1, 6.75], [8.75, 8.65, 2.43], [2.81, 6.26, 8.92], [10.17, 3.78, 4.2], [9.76, 7.58, 5.34], [4.76, 9.63, 0.65], [9.81, 3.95, 10.22], [14.11, 5.3, 6.3], [3.27, 1.99, 7.35], [12.6, 10.93, 10.66], [14.1, 8.87, 7.73], [4.99, 1.18, 12.87], [6.3, 13.96, 6.02], [1.07, 13.76, 11.06], [8.89, 14.12, 1.57]]}}, "density": {"method": "The volume that VASP's r²SCAN+rVV10 gave after the learned potential's quench.", "known_error": "It was about 4% under the measured density in 32 chalcogenide glasses and films.", "g_per_cm3": 6.58}, "thermal_conductivity": {"method": "Calculated by the harmonic theory of Allen and Feldman, in r²SCAN+rVV10 without spin, by our plane-wave PAW DFT code. That relaxed the cell's atoms again at its volume, to 0.003 eV/Å, and found its force constants by perturbation theory, at 420 eV and Γ. They were interpolated to 4×4×4 wavevectors. The long-ranged forces of the Born charges are left out in this cell, and the levels there are smeared by 0.05 eV. A mode's diffusivity sums its couplings to the others by the heat flux, and we gave that sum's delta function a Gaussian's standard deviation of 0.27 meV, which is four spacings of the lower half of the modes. The modes have Bose–Einstein statistics, and the structure is frozen at every temperature. Anharmonicity, the long free paths of sound waves, any electrons' heat and a film's interfaces are left out.", "known_error": "It usually reads low, and it failed its check on changes. For about 35 chalcogenide glasses and films at room temperature, it gave a median of about 0.75 of the measured value, and 0.6 to 1.15 for eight in ten. Most bulk selenides read about 0.7, as did Ge₂Sb₂Te₅, the best-measured film, while one laboratory's films and two Te-rich glasses mostly read high. It followed the changes among bulk Ge–Ga–Se glasses, but among like tellurides it did worse than assuming none. Other temperatures are unchecked, and many such glasses soften or crystallise below 600 K.", "cautions": ["Some of these results are doubtful; see the notes after them."], "at_300_k_w_per_m_k": 0.161, "along_x_y_and_z_at_300_k_w_per_m_k": [0.152, 0.165, 0.167], "by_temperature_w_per_m_k": {"100 K": 0.151, "150 K": 0.157, "200 K": 0.159, "250 K": 0.16, "300 K": 0.161, "400 K": 0.162, "500 K": 0.162, "600 K": 0.162}, "notes_on_the_results": {"cautions": ["In this cell, some interpolated modes away from Γ are imaginary, and are left out.", "Its response to a field was very uneven, or off by over 10% by the program's estimate, so it was run again without the field."]}}, "run_times": ["r²SCAN+rVV10 relaxation, perturbation theory with a field and Allen–Feldman sums in our DFT code (100 atoms): 4,670 s on 16 vCPUs (AMD EPYC).", "r²SCAN+rVV10 relaxation, perturbation theory and Allen–Feldman sums in our DFT code (100 atoms): 3,906 s on 16 vCPUs (AMD EPYC)."]}